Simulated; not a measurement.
{"fragment": "NH", "formula": "HN", "face": "Ir(100)", "about": "Part of a network of reactions for the thermal atomic layer deposition of Ir on itself. The slab was cut from the crystal at rev-vdW-DF2's lattice (a = 3.859 Å), and is 7.7 Å thick, with its lowest 60% of atoms held. In rev-vdW-DF2 its surface energy is 22% above that of the lowest face that was tried, (111). In rev-vdW-DF2's tests of this slab with Cl, CO and an adatom, a finer k-mesh than the energies' moved an energy of adsorption by up to 0.009 eV (0.5%), a wider cell (where the site was the same) by 0.02 eV (0.9%), and more held layers by 0.06 eV (3.3%), where the percentages are of those energies' mean size. This face is as it was cut. A real clean Ir(100) takes on a denser, nearly hexagonal top layer, which many adsorbates undo, and which wasn't calculated.", "method": "Plane-wave PAW DFT. rev-vdW-DF2 made the structures and vibrations, from starts that learned potentials proposed, and r²SCAN+rVV10, optB88-vdW and RPBE are single points on those structures. optB88-vdW is close kin to rev-vdW-DF2, so their agreement shows little, and RPBE has no dispersion, so it binds large fragments too weakly. A star marks what is adsorbed. Each fragment is alone in its cell on a clean face, where a film that grows is crowded and rough. Energies are electronic, with no zero-point energy unless they say so. The slab is Ir80, with its lowest 48 atoms held, in a cell of 1.19 nm² by 22.5 Å, with a dipole correction. Its k-mesh is 2×2 shifted for structures and 3×3 shifted for energies, which are extrapolated from a Gaussian smearing of 0.2 eV. Each energy had a search for lower electronic states. rev-vdW-DF2's also tested for a magnet, and the other methods have spin only where it found one. Free molecules and solids were relaxed in rev-vdW-DF2 too, in cells and meshes of their own, and each method has one cutoff for them and the slab. Atoms count as bonded within 1.22 times the sum of their covalent radii plus 0.1 Å, and hollows of different stacking aren't told apart. Wavenumbers are with the slab held still, so by the reduced mass the stretch of a bond to one of its atoms is too low, by up to about half where that atom is much the lighter.", "search": "The learned potential PET-MAD relaxed 32 starts, which were made by docking it at random sites. It then tried 16 changes to the lowest. Another learned potential relaxed 48 more starts. DFT relaxed 2 of the proposed structures.", "known_errors": ["Against 9 binding energies of H, O and small molecules on Ru, Rh and Ir, derived from measurements, the mean absolute error was 0.33 eV (29% of the mean size) in rev-vdW-DF2, 0.49 (43%) in r²SCAN+rVV10, 0.33 (29%) in optB88-vdW and 0.29 (25%) in RPBE. In rev-vdW-DF2, all of them were too strong. RPBE's error is mostly that of NH₃ and two alkanes, which it binds too weakly or not at all. In rev-vdW-DF2, 7 differences between them of over 0.2 eV (0.61 on average) were 25% off, and 100% had the right sign. So rev-vdW-DF2 missed our pass mark (0.2 eV and 25%, with differences under 50% off and 85% right in sign). Trends between faces are barely tested. No measured case had a halogen, a precursor or a large ligand, or was on Mo or a compound.", "A random 75 early fragments were searched again, about three times as hard and from another seed. In rev-vdW-DF2 that found a state over 0.1 eV lower (3% of a mean formation energy) in 6 of them, by at most 0.8 eV. The larger ones among them had had about 50 to 65 starts on PET-MAD, where later ones have 112."], "formation_energy_eV": {"reaction": "NH3(g) → NH* + H2(g)", "rev-vdW-DF2": -0.28, "r²SCAN+rVV10": -0.33, "optB88-vdW": -0.24, "RPBE": 0.27, "range": "0.60 eV, 214% of their mean size (0.09 eV without RPBE)", "signs": "differ, but only by RPBE's"}, "in_rev-vdW-DF2": {"bonded": "N to 4 Ir", "bonds_to_the_slab_Å": {"N1–Ir(s)": [2.18, 2.18, 2.18, 2.18]}, "own_bonds_Å": {"N1–H2": 1.03}, "bader_charge_e": -0.57, "bader_charges_e": {"N1": -0.97, "H2": 0.4}, "work_function_eV": {"clean": 5.81, "with_it": 5.5}, "d_band_centre_of_the_bonded_atoms_when_clean_eV": -2.02, "largest_move_of_a_slab_atom_Å": 0.06, "wavenumbers_cm-1": "266 267 467 860 861 3354", "poses_and_their_eV_above_it_on_the_structures_mesh": [["N to 4 Ir", 0.0], ["N to 2 Ir", 0.25]], "structure_Å": "N1 0.00 0.00 1.07; H2 0.00 0.00 2.09; Ir(s) -1.36 1.36 0.03; Ir(s) -1.36 -1.36 0.03; Ir(s) 1.36 1.36 0.03; Ir(s) 1.36 -1.36 0.03"}, "run_times": ["a search for a fragment's poses with the learned potential PET-MAD (82 atoms): 121 s on 16 vCPUs (AMD EPYC).", "relaxations with a learned potential, and not DFT (82 atoms): 4 s on one shared H100.", "rev-vdW-DF2 relaxation of a slab, 3 runs (80 to 82 atoms): 58 to 133 s each on 16 vCPUs (Intel Xeon).", "rev-vdW-DF2 single point on a slab, with a search for lower electronic states, 3 runs (80 to 82 atoms): 42 to 1,141 s each on 16 vCPUs (AMD EPYC, Intel Xeon).", "r²SCAN+rVV10 single point on a slab, with a search for lower electronic states, 2 runs (80 to 82 atoms): 184 to 206 s each on 16 vCPUs (AMD EPYC).", "optB88-vdW single point on a slab, with a search for lower electronic states, 2 runs (80 to 82 atoms): 74 to 99 s each on 16 vCPUs (AMD EPYC, Intel Xeon).", "RPBE single point on a slab, with a search for lower electronic states, 2 runs (80 to 82 atoms): 84 to 171 s each on 16 vCPUs (Intel Xeon).", "rev-vdW-DF2 force constants of an adsorbate by finite differences in the DFT code (82 atoms): 295 s on 16 vCPUs (Intel Xeon)."]}